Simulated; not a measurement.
{"formula": "BaRh2F12", "space_group": "P-1", "property": "magnetic ground state among collinear orders", "method": {"name": "r²SCAN+rVV10", "program": "dft", "known_error": "On insulators without a U in our tests, it told rightly whether a magnet has a net moment or is an antiferromagnet in 124 of 135, missed measured ordered moments by 0.4 μB on average, and gave an order to 9 of 22 that really have none. Its competing phases and elements may have used any of our builds. Put on one zero, their energies agreed within 0.13 meV per atom in nine of ten, but about one magnetic run in fifty ended in another state."}, "notes": ["The moments are spins alone, and a site's is that within a sphere whose radius is about 0.4 of its atom's shortest bond. That holds only a third to three quarters of a 4d or 5d ion's spin.", "A label such as F1 counts that element's sites, in the structure's order.", "Without a U, the gap in r²SCAN+rVV10 of a compound with moments on an open d shell can be several times too narrow."], "caution": "Some of these results are doubtful; see the notes after them.", "values": {"magnetic_order": "antiferromagnetic", "kind_of_order_is_decided_in_this_method": false, "net_moment_μB_per_formula_unit": 0.0, "site_moments_μB": {"Rh": [0.94, -0.94], "F1": [0.09, -0.09], "F5": [0.25, -0.25], "F2": [0.15, -0.15], "F3": [0.07, -0.07], "F6": [0.05, -0.05], "F4": [0.09, -0.09]}, "list_of_orders": [{"order": "the ground state's order (spins opposed in none of the Rh–Rh pairs at 4.66 Å, none at 4.73 Å, all at 4.81 Å, none at 4.84 Å and none at 4.89 Å)", "energy_meV_per_magnetic_atom": -0.4}, {"order": "parallel spins", "energy_meV_per_magnetic_atom": 0}, {"order": "spins opposed in none of the Rh–Rh pairs at 4.66 Å, none at 4.73 Å, all at 4.81 Å, none at 4.84 Å and all at 4.89 Å", "energy_meV_per_magnetic_atom": 0.7}, {"order": "spins opposed in none of the Rh–Rh pairs at 4.66 Å, none at 4.73 Å, none at 4.81 Å, none at 4.84 Å and all at 4.89 Å", "energy_meV_per_magnetic_atom": 1.0}, {"order": "spins opposed in all of the Rh–Rh pairs at 4.66 Å, all at 4.73 Å, all at 4.81 Å, none at 4.84 Å and none at 4.89 Å", "energy_meV_per_magnetic_atom": 2.5}]}, "structure": {"cell": {"a": 4.837, "b": 4.894, "c": 8.733, "alpha": 92.15, "beta": 101.95, "gamma": 97.28}, "sites": [["Ba", "1a", 0, 0, 0], ["Rh", "2i", 0.3125, 0.3946, 0.7238], ["F", "2i", 0.0444, 0.8254, 0.3061], ["F", "2i", 0.1541, 0.6783, 0.6216], ["F", "2i", 0.2242, 0.5344, 0.9108], ["F", "2i", 0.3326, 0.3762, 0.225], ["F", "2i", 0.3949, 0.2375, 0.5521], ["F", "2i", 0.4629, 0.1116, 0.8507]], "relaxed_in": "r²SCAN+rVV10", "starting_structure": "a calculated one from the Open Quantum Materials Database"}, "ground_state": {"method": "r²SCAN+rVV10", "program": "dft", "energy_above_hull_meV_per_atom": 0}, "notes_on_the_results": {"notes": ["By their coarse meshes of k-points, the list's energies can be several meV off.", "The crystal's relaxation began in space group P1 with 15 atoms in the primitive cell, and ended within 0.03 Å of the higher symmetry of space group P-1.", "The magnetic order is undecided, since the lowest states are too close to rank with confidence. One of them has a net moment of 4.0 μB per formula unit, and the values are for another. Spins are parallel out to 4.73 Å, and opposed in all of the Rh–Rh pairs at 4.81 Å and in none at 4.84 Å. The spins form (001) layers 3.8 to 4.7 Å apart, two up and two down.", "This is the lowest state found from 23 collinear starts. The list's distances and energies, per Rh, are from rougher runs with fewer k-points, on the structure relaxed from parallel spins. With the two compared states relaxed and with the full k-points, this state lies 0.4 meV per Rh below parallel spins. In the rougher runs, an opposed order at +2.5 meV per Rh has a gap in r²SCAN+rVV10 that is 0.10 eV wider than parallel spins'. The list leaves out further states, from +2.8 up.", "The ground state leaves out spin–orbit coupling, which is strong on Rh, and can change or remove the moments, and with them the order and any gap."]}}